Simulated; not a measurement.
{"formula": "YInBi", "space_group": "I4/mmm", "property": "optical response and colour of a metal", "method": {"name": "r²SCAN+rVV10", "program": "dft", "known_error": "In our tests on 21 metals, its reflectance near 633 nm missed the measured one by 4 percentage points in the median, but by 19 to 28 in copper, TiN and AuAl₂, and in an earlier test by 38 in VN."}, "notes": ["The spectrum is that of independent particles, without local fields or spin–orbit coupling. The free electrons' damping isn't calculated, but taken as 0.1 eV. The transitions between bands are smeared by 0.1 eV, and their lifetimes, which would smooth peaks and dips, are left out.", "A reflectance is a flat surface's at normal incidence, and the colour is that of its mirror reflection in daylight. They and ε are means over polarisations. The film is free-standing and has that mean ε, and the sunlight is AM1.5G. The sphere is far smaller than the wavelength, and a value for a range is a mean over photon energy. The dip is the lowest clear local minimum from 390 to 750 nm, and its place is only rough.", "The lowest plasmon is taken as the first energy at which ε₁ rises through zero with an ε₂ under 2, or under 5 if that zero is sharp. The strongest peak of energy loss can lie far higher. Over 8 eV ε₁ often grazes zero, so the plasmon can be many eV wide, and another zero could have counted. Its energy hasn't been tested against measurement."], "structure": {"cell": {"a": 4.596, "c": 15.966}, "sites": [["Y", "4e", 0, 0, 0.14], ["In", "4c", 0, 0.5, 0], ["Bi", "4e", 0, 0, 0.3395]], "relaxed_in": "r²SCAN+rVV10", "starting_structure": "a calculated one from the Alexandria database"}, "values": {"unscreened_plasma_energy_of_free_electrons_eV": 3.83, "polarisation_of_plasmon_and_onset": "none, as they are those of the mean ε", "lowest_plasmon_eV": 13.47, "interband_onset_eV": null, "reflectance_percent": {"450 nm": 50, "550 nm": 51, "633 nm": 60, "650 nm": 60}, "permittivity_at_633_nm": {"ε1": -6.1, "ε2": 22}, "dip_in_reflectance": {"wavelength_nm": 410, "reflectance_percent": 49}, "interband_ε2": {"0.5 eV": 43, "0.75 eV": 33, "1 eV": 30, "1.25 eV": 30, "1.5 eV": 33, "2 eV": 20, "3 eV": 14, "5 eV": 6.9}, "plasmonic_quality_−ε1/ε2_at_633_nm": 0.28, "colour_CIELAB": {"L*": 78, "a*": 3, "b*": 3, "C*": 4}, "sunlight_absorbed_by_an_opaque_piece_percent": 42, "daylight_through_a_10_nm_film_percent": 24, "width_of_hyperbolic_range_eV": 0.0, "absorption_of_a_small_sphere_in_water_um2_per_um3": {"400 to 700 nm": 15, "700 to 1350 nm": 4.4}, "mean_interband_ε2_from_800_to_2500_nm": 33}, "ground_state": {"method": "r²SCAN+rVV10", "program": "dft", "energy_above_hull_meV_per_atom": 121, "magnetic_order": "none"}, "notes_on_the_results": {"notes": ["The free electrons' plasma energy is 3.83 eV (3.8 across c and 3.9 along c). The mean ε₁ first rises through zero at 0.84 eV, but with an ε₂ of 32 that is too damped to count as a plasmon. The lowest zero that is sharp, or has little loss, is the plasmon at 13.47 eV.", "The mean ε₂ of the transitions between bands is already over 1 at 0.3 eV, the lowest energy that is looked at, so no onset is given. A clear window, in which it stays under 1 just above the plasmon, is looked for only where the plasmon lies under 5 eV.", "At 633 nm, depending on the polarisation, it reflects 57% across c and 67% along c, a contrast of 10 points.", "The absorption of a small sphere of it in water has no strong, clear peak between 0.5 and 5 eV, but rises to 78 μm² per μm³ by 5 eV. The sphere's plasmon needs ε₁ near −3.5 and a small ε₂.", "From 2.55 eV to 3.37 eV, ε₁ is negative for one polarisation and positive for another, and that is the widest of several such stretches. But to count as hyperbolic it has to be larger in size than ε₂ in both, and no such range is 0.05 eV wide. Within that stretch it comes nearest at 3.04 eV, where ε is 2.7 + 15i across c and −4.5 + 14i along c."]}, "run_times": {"this_property": ["r²SCAN+rVV10 single point with independent-particle optics (6 atoms, 400 k-points, 200-point k-mesh for the optics, 97 bands, k·p interpolation between the k-points): 27 s on 4 vCPUs (AMD EPYC)."]}}